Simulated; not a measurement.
{"formula": "ZnVF5", "space_group": "P2_1/c", "property": "refractive index and optical absorption", "method": {"name": "r²SCAN+U by independent particles, moved to HSE06's gap, without excitons, local fields, phonons or spin–orbit coupling", "program": "dft", "known_error": "We have no test on magnets, and in our tests on 54 other crystals with direct gaps over 1.2 eV, it missed the refractive index measured below the gap by 3% on average."}, "notes": ["In a magnet one shift for all transitions is crude, and those within an ion's own shell, which colour many such crystals, are missing.", "The onsets share the error of HSE06's gap. In our tests on 44 magnetic insulators of 3d metals, HSE06 missed the measured gap, mostly an edge of absorption, by 0.7 eV on average, and was usually too wide.", "Coordinates of k are in the reciprocal axes of the conventional cell.", "The remaining notes are on the crystal's structure and ground state.", "In our tests on five chlorides and bromides, the gap in r²SCAN with a U was up to 1.5 eV too narrow. We have tested no fluoride, whose gap may be several eV too narrow.", "r²SCAN+U can choose the wrong magnetic order, or give one to a crystal that really has none."], "caution": "The crystal's structure or ground state is in some doubt; see the notes after the results.", "values": {"refractive_index_at_long_wavelengths": 1.54, "electronic_permittivity": 2.37, "refractive_index_at_589_nm": 1.55, "refractive_index_at_589_nm_by_polarisation": {"along c": 1.51, "perpendicular to the bc plane": 1.57, "along b": 1.58}, "birefringence_at_long_wavelengths": 0.062, "birefringence_at_589_nm": 0.065, "abbe_number": 56, "onset_of_direct_absorption_at_1_per_μm_eV": 3.67, "onset_above_band_gap_eV": 0.05, "onset_of_direct_absorption_at_10_per_μm_eV": 7.19, "direct_absorption_at_589_nm_per_μm": 0, "efficiency_of_an_ideal_solar_cell_0.5_μm_thick_by_direct_absorption_percent": 0.5}, "structure": {"cell": {"a": 5.02, "b": 9.695, "c": 7.467, "beta": 109.71}, "sites": [["Zn", "4e", 0.0292, 0.0125, 0.2351], ["V", "4e", 0.3937, 0.2425, 0.6231], ["F", "4e", 0.0824, 0.1186, 0.598], ["F", "4e", 0.1489, 0.1078, 1.0066], ["F", "4e", 0.2791, 0.6441, 0.3371], ["F", "4e", 0.3702, 0.5939, 0.7614], ["F", "4e", 0.35, 0.1749, 0.3604]], "relaxed_in": "r²SCAN+U (U = 1 eV on V)", "starting_structure": "a calculated one from the Materials Project"}, "ground_state": {"method": "r²SCAN+U", "program": "dft", "energy_above_hull_meV_per_atom": 43, "magnetic_order": "ferromagnetic", "kind_of_order_is_decided_in_this_method": false}, "notes_on_the_results": {"notes": ["Every transition is moved up by 1.79 eV, which makes the least direct gap 3.61 eV, as in HSE06. That is also its band gap.", "The transition across r²SCAN+U's least direct gap, at the zone-boundary point k = (0.5, 0, 0), is forbidden or nearly so: its Kane energy 2|p|²/m is under 0.01 eV. No transition at that point up to 3.0 eV higher has a mean Kane energy of 1 eV.", "The polarisations' onsets lie close together: their spread, from where one reaches 1 per μm to where all do, is 0.03 eV.", "Up to 11 eV, the mean ε₂, smoothed by 0.1 eV, has peaks of 0.34 at 6.6 eV, 0.90 at 7.8 eV and 2.5 at 9.8 eV.", "The remaining notes are on the crystal's structure and ground state.", "Another structure of this formula, one from the Materials Project in space group C2/c, lies 7 meV per atom below the crystal.", "The magnetic order is undecided, since the lowest states are too close to rank with confidence.", "The gap depends on the order: in r²SCAN+U and on the same k-points, another state, with opposed spins and no net moment, has a gap that is 0.07 eV wider."]}, "run_times": {"this_property": ["HSE06 single point with band energies (28 atoms, 24 k-points, bands at 5 k-points, spin-polarised): 2.8 min on 16 vCPUs (Intel Xeon).", "r²SCAN+U single point with independent-particle optics (28 atoms, 120 k-points, 30-point k-mesh for the optics, 221 bands, k·p interpolation between the k-points, spin-polarised): 43 s on 16 vCPUs (AMD EPYC).", "r²SCAN+U single point with independent-particle optics (28 atoms, 120 k-points, 1 k-point for the optics, 59 empty bands, spin-polarised): 70 s on 16 vCPUs (AMD EPYC).", "Together these used 75 vCPU-minutes."]}}